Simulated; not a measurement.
{"material": "amorphous Ta₇₃Ti₁₉Zr₈ oxide", "family": "amorphous high-κ oxides", "design": {"base": "Ta", "second": "Ti", "second_percent": 19, "third": "Zr", "third_percent": 8, "fourth": null, "fourth_percent": 0, "nitrogen": 0}, "nominal_atomic_percent": {"O": 70.28, "Ta": 21.69, "Ti": 5.65, "Zr": 2.38}, "method": "One cell of this glass, which learned potentials quenched from the melt and DFT then relaxed. One cell's values scatter about the glass's. Springs kept the hot anions from pairing. So fast a quench leaves more disorder than a real glass has, and the composition may really crystallise or unmix. VASP then calculated the cells in r²SCAN+rVV10 at one k-point, without spin. A cell counts as relaxed if no force is over 0.15 eV/Å. A learned potential proposes how the ions follow a strain or a field, and directions in which it slides are pinned. That can leave one cell's modulus a fifth too high. The moduli are Voigt's averages, an upper bound. Neighbours are counted within 1.32 times the cation's usual distance to its three nearest anions, and their means are over the cations. The mean bond length averages each kind of bond's median. The formation energy is from the elements' crystals and molecules, whose runs had their own cutoff and k-meshes, with no correction. The electrons' responses are plain r²SCAN's. The spectrum is of independent electrons on a finer mesh, with the empty bands raised by HSE06's shift. Tauc's line is fitted where α is 30,000 to 200,000 per cm, and no gap is given where it ends well below the cells' lowest transitions. The index is at 633 nm, from ε∞ in a finite field, with that spectrum's dispersion.", "check_against_measurements": {"summary": "Against measurements on dense films and bulk glasses of oxides and oxynitrides, this method's mean error, and its root-mean-square error in a change, were: density 1% low and 5% (45 cases); Young's modulus 18% low and 21% (29 cases); index 1% high and 3% (34 cases); dielectric constant κ 3% low and 37% (76 cases); Tauc gap 13% low and 23% (31 cases, and 1 with no value). Over amorphous materials of all sorts, they were 1% high and 2% for 50 bond lengths, and 1% high and 13% for 53 coordination numbers. No formation energy or thermal conductivity was compared.", "properties": {"density": {"bar": "met", "least_change_taken_as_resolved": "12%"}, "Young's modulus": {"bar": "missed, with an error in a change of 21% (23% among films), against a bar of 11% and 64% for predicting no change", "least_change_taken_as_resolved": "26%"}, "refractive index": {"bar": "missed, with an error in a change of 4.1% among films, against a bar of 3.5% and 19% for predicting no change", "least_change_taken_as_resolved": "7%"}, "dielectric constant κ": {"bar": "missed, with an error in a change of 37% (45% among films), against a bar of 15% and 90% for predicting no change", "least_change_taken_as_resolved": "57%"}, "Tauc gap": {"bar": "missed, with an error in a change of 23%, against a bar of 9% and 39% for predicting no change", "least_change_taken_as_resolved": "26%"}, "mean bond length": {"bar": "missed, with an error in a change of 2.7% among films, against a bar of 2% and 22% for predicting no change", "least_change_taken_as_resolved": "4%"}, "mean coordination number": {"bar": "missed, with an error in a change of 13% (15% among films), against a bar of 10% and 69% for predicting no change", "least_change_taken_as_resolved": "17%"}}}, "atoms_in_the_cell": {"O": 71, "Ta": 22, "Ti": 6, "Zr": 2}, "density_g_per_cm3": 6.902, "youngs_modulus_gpa": 104.977, "mean_coordination": 5.733, "mean_bond_length_angstrom": 1.976, "formation_energy_ev_per_atom": -3.1, "static_dielectric_constant": 21.98, "refractive_index": 2.173, "tauc_gap_ev": 4.407, "bulk_modulus_gpa": 73.848, "shear_modulus_gpa": 41.556, "electronic_dielectric_constant": 4.514, "hse06_gap_between_levels_at_gamma_ev": 4.571, "failures": [], "structure_from_the_learned_potential": {"cubic_cell_side_angstrom": 11.236, "positions_angstrom": {"O": [[10.355, 1.386, 6.101], [5.396, 7.797, 7.111], [9.615, 2.708, 3.26], [2.983, 10.069, 1.346], [4.99, 4.054, 5.717], [5.935, 2.129, 7.337], [4.309, 4.216, 0.698], [2.658, 10.927, 3.723], [10.771, 3.134, 0.991], [6.136, 4.584, 8.241], [8.624, 9.014, 8.783], [9.895, 0.742, 0.176], [0.274, 0.258, 2.374], [5.965, 0.642, 3.835], [4.468, 10.869, 7.445], [5.67, 10.653, 1.217], [6.951, 7.658, 3.747], [0.268, 2.955, 8.044], [3.584, 1.598, 9.207], [0.136, 5.391, 3.426], [5.906, 2.815, 10.419], [3.628, 6.496, 2.01], [1.219, 1.875, 4.515], [7.063, 5.613, 6.038], [0.665, 8.075, 8.378], [3.84, 4.431, 8.949], [10.839, 9.772, 10.019], [3.575, 5.871, 6.888], [2.437, 7.535, 11.092], [5.999, 8.008, 1.105], [3.0, 8.541, 6.077], [3.243, 3.642, 3.68], [9.903, 9.914, 6.477], [7.739, 0.699, 5.433], [6.802, 6.85, 8.849], [9.346, 6.315, 8.248], [7.451, 3.095, 4.864], [2.245, 3.519, 6.182], [7.437, 4.866, 10.815], [3.887, 1.315, 2.353], [9.688, 5.792, 1.21], [0.471, 9.048, 1.001], [2.289, 10.025, 9.528], [1.674, 0.706, 7.143], [1.86, 6.165, 5.157], [8.657, 0.598, 2.53], [9.887, 6.658, 5.507], [4.577, 6.581, 4.502], [9.35, 0.641, 8.613], [8.502, 3.949, 7.682], [9.975, 4.475, 9.756], [1.524, 4.976, 0.18], [4.145, 1.306, 5.432], [0.498, 8.067, 5.971], [3.133, 7.425, 8.588], [8.499, 5.347, 3.759], [6.171, 5.493, 2.078], [7.991, 8.119, 6.458], [6.812, 2.746, 2.028], [11.077, 7.042, 10.768], [7.09, 10.705, 7.411], [5.634, 9.827, 5.436], [10.56, 3.957, 5.831], [7.424, 11.073, 10.486], [10.181, 7.863, 3.119], [4.585, 8.928, 3.345], [8.533, 9.075, 0.413], [0.678, 5.691, 7.553], [4.673, 6.339, 10.384], [5.873, 9.127, 9.639], [1.441, 8.42, 3.484]], "Ta": [[9.086, 0.26, 6.773], [5.339, 7.183, 2.69], [6.896, 8.872, 7.984], [1.479, 9.982, 2.457], [10.009, 4.348, 4.065], [3.038, 1.732, 3.993], [5.787, 0.323, 5.964], [1.958, 7.135, 7.014], [10.849, 4.798, 0.166], [4.949, 2.942, 8.885], [7.998, 6.771, 5.007], [6.163, 4.077, 0.842], [2.947, 0.073, 8.343], [1.082, 8.521, 10.22], [3.243, 4.767, 5.231], [10.517, 4.459, 7.742], [9.263, 10.786, 10.14], [3.225, 5.847, 0.335], [6.629, 9.523, 0.092], [7.481, 1.692, 3.5], [4.712, 6.32, 8.488], [7.879, 5.273, 9.005]], "Ti": [[4.322, 10.73, 2.447], [10.235, 1.421, 1.833], [4.558, 8.268, 5.346], [6.62, 3.787, 6.324], [0.838, 2.166, 6.331], [0.287, 7.205, 4.268]], "Zr": [[10.059, 8.004, 7.235], [10.009, 7.839, 1.145]]}}, "structure_relaxed_by_dft": {"cubic_cell_side_angstrom": 11.036, "positions_angstrom": {"O": [[10.342, 1.301, 5.58], [5.4, 7.469, 6.996], [9.135, 2.348, 3.287], [2.86, 9.939, 1.676], [4.762, 3.85, 6.159], [5.996, 1.966, 7.139], [3.995, 3.928, 0.74], [1.934, 0.104, 4.024], [10.435, 3.41, 1.464], [6.096, 4.516, 8.112], [8.575, 9.011, 8.507], [9.652, 1.308, 10.883], [0.079, 0.276, 2.089], [5.838, 0.263, 3.732], [4.436, 10.711, 7.349], [5.503, 10.588, 1.027], [6.969, 7.288, 3.491], [0.154, 3.009, 7.809], [3.334, 1.682, 8.856], [0.362, 5.475, 3.132], [5.614, 2.7, 10.063], [3.467, 6.281, 2.067], [1.004, 2.618, 3.567], [6.952, 5.475, 5.614], [0.666, 8.011, 8.501], [3.722, 4.442, 8.841], [10.523, 9.784, 10.122], [3.543, 5.841, 6.874], [2.342, 7.384, 10.975], [5.525, 7.979, 1.059], [3.054, 8.482, 6.093], [3.592, 3.71, 3.612], [9.773, 9.681, 6.056], [7.65, 0.71, 5.146], [6.814, 6.744, 8.813], [9.285, 6.219, 8.186], [6.789, 2.955, 4.547], [2.279, 3.127, 5.756], [7.275, 4.59, 10.632], [3.757, 1.223, 2.477], [9.201, 5.76, 1.265], [0.344, 8.831, 1.244], [2.209, 9.952, 9.6], [1.522, 0.592, 7.034], [1.837, 5.975, 5.23], [8.317, 0.391, 2.098], [9.943, 6.228, 5.816], [4.517, 6.342, 4.462], [9.457, 0.837, 8.148], [8.385, 3.943, 7.332], [9.717, 4.375, 9.609], [1.38, 4.84, 0.104], [4.085, 1.219, 5.257], [0.584, 7.953, 6.058], [3.246, 7.431, 8.599], [8.876, 4.913, 3.837], [5.985, 5.306, 1.941], [7.979, 7.82, 6.262], [6.505, 2.494, 1.827], [10.752, 6.92, 10.8], [7.182, 10.673, 7.272], [5.848, 9.465, 5.714], [10.714, 3.844, 5.506], [7.389, 10.863, 10.324], [9.709, 7.553, 3.545], [4.583, 8.78, 3.477], [8.119, 8.605, 0.573], [0.857, 5.591, 7.664], [4.695, 6.097, 10.398], [5.819, 8.991, 9.272], [1.323, 8.299, 3.611]], "Ta": [[9.042, 0.25, 6.387], [5.254, 6.946, 2.609], [6.83, 8.771, 7.55], [1.334, 9.944, 2.672], [10.512, 3.85, 3.492], [2.817, 1.912, 3.931], [5.691, 0.396, 5.888], [2.001, 7.081, 7.12], [10.511, 4.936, 0.164], [4.761, 2.933, 8.47], [8.243, 6.481, 4.659], [5.867, 3.843, 0.711], [2.832, 0.027, 8.194], [1.019, 8.531, 10.342], [3.393, 4.752, 5.173], [10.316, 4.653, 7.246], [9.147, 10.947, 9.741], [3.102, 5.639, 0.374], [6.455, 9.296, 11.012], [7.311, 1.523, 3.274], [4.737, 6.229, 8.478], [7.808, 5.123, 8.902]], "Ti": [[4.51, 10.527, 2.481], [9.835, 1.406, 1.671], [4.569, 8.097, 5.333], [6.631, 3.772, 6.118], [0.728, 2.222, 6.335], [0.4, 6.968, 4.381]], "Zr": [[9.913, 7.956, 7.241], [9.634, 7.68, 1.44]]}}, "run_times": ["melt and quench on the learned potential PET-MAD-S 1.6 (with VASP's single points, to correct its pressure), 6 runs (101 atoms): 7,822 to 9,617 s each on 4 vCPUs (AMD EPYC).", "r²SCAN+rVV10 relaxation in VASP, 6 runs (101 atoms): 589 to 2,087 s each on 16 vCPUs (AMD EPYC, Intel Xeon).", "r²SCAN response to a field in VASP, 4 runs (101 atoms): 1,432 to 3,598 s each on 16 vCPUs (AMD EPYC, Intel Xeon).", "r²SCAN+rVV10 force constants in VASP, 4 runs (101 atoms): 653 to 1,995 s each on 16 vCPUs (AMD EPYC, Intel Xeon).", "r²SCAN+rVV10 elastic constants in VASP, 6 runs (101 atoms): 1,262 to 1,666 s each on 16 vCPUs (AMD EPYC, Intel Xeon).", "HSE06 levels in VASP, 4 runs (101 atoms): 252 to 424 s each on 16 vCPUs (AMD EPYC, Intel Xeon).", "r²SCAN optical spectrum in VASP, 4 runs (101 atoms): 786 to 1,135 s each on 16 vCPUs (AMD EPYC)."]}